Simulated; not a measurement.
{"formula": "Ba3TeSe2", "space_group": "P-3m1", "property": "effective masses", "method": {"name": "r²SCAN+rVV10 without spin–orbit coupling or phonons, as the bare bands' conductivity masses, averaged over each edge's carriers at 300 K", "program": "The DFT code and BoltzTraP2 26.3.1", "known_error": "In our tests against HSE06 with spin–orbit coupling, r²SCAN's mean masses were 8% off for the electrons of 12 semiconductors and 13% off for the holes of nine, which were mostly too light."}, "notes": ["A carrier's mass is the harmonic mean over directions.", "The distance to the next band is the least at one k-point, among the states within 0.1 eV of the edge.", "Spin–orbit coupling on its heavy atoms can change the masses markedly.", "Spin–orbit coupling splits a degenerate valence top, and can make the holes' density-of-states mass lighter.", "The remaining notes are on the crystal's structure and ground state.", "The gap in r²SCAN+rVV10 is typically 20 to 30% too narrow, by our tests.", "With spin–orbit coupling a gap in r²SCAN+rVV10 is usually too narrow, so it needn't be nearer the real one than the gap without."], "values": {"electron_mass_mₑ": 0.41, "electron_density_of_states_mass_mₑ": 1.0, "effective_density_of_conduction_states_at_300_K_per_cm3": 2.5e+19, "conduction_bottom_at": "M", "distance_to_the_next_conduction_band_eV": 1.31, "hole_mass_mₑ": 0.98, "hole_masses_by_direction_mₑ": {"in the ab plane": 0.82, "along c": 1.6}, "hole_density_of_states_mass_mₑ": 1.6, "effective_density_of_valence_states_at_300_K_per_cm3": 5.1e+19, "valence_top_at": "Γ", "distance_to_the_next_valence_band_eV": 0.0}, "structure": {"cell": {"a": 4.763, "c": 11.7}, "sites": [["Ba", "1a", 0, 0, 0], ["Ba", "2d", "1/3", "2/3", 0.3199], ["Te", "1b", 0, 0, 0.5], ["Se", "2d", "1/3", "2/3", 0.8399]], "relaxed_in": "r²SCAN+rVV10", "starting_structure": "a calculated one from the Open Quantum Materials Database"}, "ground_state": {"method": "r²SCAN+rVV10", "program": "dft", "energy_above_hull_meV_per_atom": 11, "magnetic_order": "none"}, "notes_on_the_results": {"notes": ["Two bands meet at the valence top."]}, "run_times": {"this_property": ["r²SCAN+rVV10 single point with band energies (6 atoms, 50 k-points, bands at 31 k-points): 9 s on 4 vCPUs (AMD EPYC).", "r²SCAN+rVV10 single point with band energies, 5 runs (6 atoms, 50 k-points): from 7 s (bands at 181 k-points) to 9 s (bands at 320 k-points) on 16 vCPUs (AMD EPYC), summing to 40 s.", "BoltzTraP2, band interpolation and Boltzmann transport (6 atoms, 4 bands, 665 irreducible k-points): 27 s on 4 vCPUs (Intel Xeon).", "Together these used 13 vCPU-minutes."]}}